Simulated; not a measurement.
{"formula": "La3Y4In4", "space_group": "Immm", "property": "orbital make-up of the electronic states", "method": {"name": "r²SCAN, with Löwdin's projections of the states", "program": "our DFT code", "known_error": "In our tests on 61 crystals, our DFT code and VASP agreed within 0.05 eV on a centre and 1 point on a share nine times in ten, but another choice of orbitals often changes a share by 10 to 60% of itself, and typically moves a centre by 0.1 eV, or by 0.3 for an early metal's d and 0.7 for a metal's p."}, "notes": ["Our DFT code projects the states on free atoms' orbitals, made orthogonal by Löwdin's method, and our own script averages over energy, so counts and shares are approximate.", "A shell's centre is the mean energy of the middle 80% of its filled states, over all its element's atoms, and its marks are the means around their 10% and 90% points. Its count includes its share of the bonds, so a formally empty shell has one too.", "Energies are from the Fermi level, and states are counted down to −12 eV, or −17 for La 5d, Y 4d, In 5s and In 5p. A shell may have gaps between its marks, so its centre is a mean and needn't be a level. Weight in a distant band can pull a mark far out, and the centre too.", "Densities of states are of both spins, and are converged to about 5%, except beside narrow peaks and in dips. Those at the Fermi level are averaged over about 0.1 eV, so beside a steep edge they take in its tail.", "The rest of the states lies in shells that aren't named, such as most elements' outer s, or in no orbital, as between the atoms. Most metals' empty p shells aren't projected on, so their neighbours' counts and shares take in part of that weight.", "The d shells of La and Y are wide enough to take in part of the neighbours' states, so their weight in the filled states and at the Fermi level can be too high.", "The f shell of La is empty in the free atom, so its count is mixed in from other states, and its weight in the filled states and at the Fermi level depends much on the projection.", "These states are calculated without spin–orbit coupling, which would split In 5p."], "caution": "The crystal's structure or ground state is in some doubt; see the notes after the results.", "structure": {"cell": {"a": 5.003, "b": 8.338, "c": 17.029}, "sites": [["La", "2a", 0, 0, 0], ["La", "4j", 0.5, 0, 0.3872], ["Y", "8l", 0, 0.2928, 0.3276], ["In", "4h", 0, 0.182, 0.5], ["In", "4i", 0, 0, 0.2116]], "relaxed_in": "r²SCAN", "starting_structure": "a calculated one from the Alexandria database"}, "values": {"filled_shells": {"La 5d": {"electrons_per_atom": 2.0, "centre_eV": -1.34, "lower_mark_eV": -4.4, "upper_mark_eV": -0.3}, "La 4f": {"electrons_per_atom": 0.1, "centre_eV": -0.84, "lower_mark_eV": -2.6, "upper_mark_eV": -0.2}, "Y 4d": {"electrons_per_atom": 1.9, "centre_eV": -1.37, "lower_mark_eV": -4.4, "upper_mark_eV": -0.3}, "In 5s": {"electrons_per_atom": 1.2, "centre_eV": -5.55, "lower_mark_eV": -6.3, "upper_mark_eV": -3.9}, "In 5p": {"electrons_per_atom": 2.5, "centre_eV": -1.42, "lower_mark_eV": -2.9, "upper_mark_eV": -0.6}}, "states_at_the_fermi_level_per_eV_per_atom": 0.65, "mean_states_per_eV_per_atom_in_ranges_from_the_fermi_level": {"−1.5 to 0 eV": 1.0, "−0.3 to 0 eV": 0.56, "0 to 0.3 eV": 0.71, "0 to 1.5 eV": 1.54}, "shares_at_the_fermi_level_percent": {"Y 4d": 47, "La 5d": 29, "In 5p": 13, "La 4f": 3, "In 5s": 1, "the rest": 7}, "states_at_the_fermi_level_per_eV_per_atom_of_its_element": {"La 5d": 0.69, "La 4f": 0.075, "Y 4d": 0.83, "In 5s": 0.018, "In 5p": 0.23}}, "ground_state": {"method": "r²SCAN", "program": "our DFT code", "energy_above_hull_meV_per_atom": 90, "magnetic_order": "ferromagnetic"}, "notes_on_the_results": {"notes": ["Within 1.5 eV of the Fermi level the density of states, per eV and atom and averaged over about 0.1 eV, is highest (5.61) at the upper end of that range. Within 1.5 eV of the Fermi level it is lowest (0.46) at −0.30 eV.", "The remaining notes are on the crystal's structure and ground state.", "DFT often gives a metal weak moments that the real one lacks, so this one's may not be real."]}, "run_times": {"this_property": ["Our DFT code, r²SCAN single point with density of states (11 atoms, 8×8×8 k-mesh, 14×14×14 k-mesh for the density of states, spin-polarised): 4.1 min on 16 vCPUs (AMD EPYC)."]}}